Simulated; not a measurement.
{"formula": "ZrB2", "space_group": "P6/mmm", "property": "the elastic constants, and the bulk, shear and Young's moduli", "method": {"name": "small strains, starting from the crystal as relaxed in r²SCAN+D4", "program": "our DFT code", "run_in": "r²SCAN+D4", "as_run": ["Our DFT code strained the relaxed crystal, in r²SCAN+D4."], "in_general": "The cell is strained slightly along each independent direction, its atoms are relaxed, and the elastic constants are read from the stresses, in the ground state's own method and magnetic order. The moduli are Hill's means for a dense polycrystal at 0 K. They say how a perfect crystal gives at first, and nothing of when it yields or breaks. Our DFT code, VASP or ABINIT gives the forces and stresses, and our own scripts fit the constants to them. Outside our DFT code they also relax the atoms, and they correct VASP's stress for its cutoff."}, "notes": ["Our DFT code strained the relaxed crystal, in r²SCAN+D4."], "values": {"bulk_modulus_in_GPa": 247, "shear_modulus_in_GPa": 243, "Young's_modulus_in_GPa": 549}, "structure": {"cell": {"a": 3.161, "c": 3.534}, "sites": [["Zr", "1a", 0, 0, 0], ["B", "2d", "1/3", "2/3", 0.5]], "relaxed_in": "r²SCAN+D4", "starting_structure": "a measured one from the Crystallography Open Database"}, "notes_on_the_results": {"notes": ["Elastic constants in GPa (atoms relaxed under strains of about 2%, x along a and y in the plane of a and b): C₁₁ = 588, C₁₂ = 55.4, C₁₃ = 123, C₃₃ = 449, C₄₄ = 263.", "A polycrystal, by Hill's mean: bulk modulus 247 GPa, shear modulus 243 GPa, Young's modulus 549 GPa, Poisson's ratio 0.13.", "A scan of these strained cells with the program dftd4 found no sharp step in D4."]}, "run_times": {"this_calculation": ["Our DFT code, r²SCAN+D4 relaxation in a fixed cell for the elastic constants, 5 runs (3 atoms, 11,109 k-points): from 2 s (1 step) to 47 s (3 steps) on 16 vCPUs, summing to 76 s.", "dftd4, D4 dispersion coefficients under strain (3 atoms): 1 s on 4 vCPUs (AMD EPYC).", "Together these used 20 vCPU-minutes."]}}